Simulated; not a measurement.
{"formula": "Zn2SnSiP4", "space_group": "I-4", "property": "point defect", "of": {"defect": "O on P's site"}, "method": {"name": "HSE06 supercell at one k-point, with the atoms held where r²SCAN left them after a search in PBEsol, and corrected for its size", "program": "VASP 6.6.1, with our DFT code for the band gap and the permittivities, and pydefect 0.10.1 for the correction", "known_error": "Twenty donors' levels were 0.13 eV from measured ones on average, but the eight deeper than 0.1 eV were 0.3 off and the worst 1.2."}, "notes": ["Charges from +1 to −1 were calculated, in a supercell of 48 atoms whose images lie 10.3 Å apart. There, at one mean-value k-point, away from Γ, VASP relaxed ten defect structures with PBEsol, and then, with r²SCAN, the best at each charge that the defect held. A relaxation stops, often at its first step in the second functional, once it is predicted to gain under 4 meV more in the first or 8 meV in the second, and that gain is counted. One that runs out of steps may have up to 50 meV left. The size correction (after Kumagai and Oba) uses a static permittivity of 12.1.", "Only the nearest neighbours are listed, so longer bonds may be left out.", "The remaining notes are on the crystal's structure and ground state.", "The gap in r²SCAN is typically 20 to 30% too narrow, by our tests."], "values": {"host_band_gap_eV": 1.95, "stable_charges": [1, -1], "further_charges_may_be_stable": true, "transition_levels": [{"charges": "+1/-1", "above_valence_band_eV": 1.13, "below_conduction_band_eV": 0.82}]}, "structure": {"cell": {"a": 5.512, "c": 10.9}, "sites": [["Zn", "2a", 0, 0, 0], ["Zn", "2c", 0, 0.5, 0.25], ["Sn", "2b", 0, 0, 0.5], ["Si", "2d", 0, 0.5, 0.75], ["P", "8g", 0.2284, 0.2482, 0.8667]], "relaxed_in": "r²SCAN", "starting_structure": "a calculated one from the Open Quantum Materials Database"}, "ground_state": {"method": "r²SCAN", "program": "our DFT code", "energy_above_hull_meV_per_atom": 9, "magnetic_order": "none"}, "notes_on_the_results": {"notes": ["VASP then ran HSE06 on three of the defect's structures and on the perfect cell, with the atoms held. Those are the states that were stable in r²SCAN or might become so, and the hybrid hasn't tested any other charge. The valence-band top is the perfect cell's highest level, moved by r²SCAN's step from its k-point to the true top, and the gap of 1.9 eV is HSE06's by our DFT code. These values leave out spin–orbit coupling, which narrows the ground state's gap by 0.02 eV.", "As the Fermi level rises through the gap, the defect's charge goes from +1 to −1. (+1/−1) lies 1.13 eV above the valence-band top and 0.82 eV below the conduction-band bottom. It takes more than one electron at once, but there the charge 0 lies 0.07 eV higher, so near that a negative U isn't shown.", "Counting from the valence-band top, the study from r²SCAN's energies, in the same gap, has (+1/−1) at 1.10 eV.", "At a charge of +1, it has 1 Si at 1.67 Å and 1 Sn at 2.11 Å, where P had 1 Si at 2.26 Å, 2 Zn at 2.36 to 2.39 Å and 1 Sn at 2.51 Å (of which 2 Zn are now 3.12 to 3.34 Å away), and lies 0.7 Å off the site. At a charge of −1, it has 1 Si at 1.65 Å and 2 Zn at 2.14 to 2.31 Å, where P had 1 Si at 2.26 Å, 2 Zn at 2.36 to 2.39 Å and 1 Sn at 2.51 Å (of which 1 Sn is now 2.90 Å away), and lies 0.7 Å off the site."]}, "run_times": {"this_property": ["Our DFT code, r²SCAN single point (8 atoms, 4×4×4 k-mesh): 6 s on 4 vCPUs (Intel Xeon 6975P-C).", "Our DFT code, HSE06 single point with band energies (8 atoms, 5×5×5 k-mesh, bands at 6 k-points): 51 s on 16 vCPUs (AMD EPYC).", "Our DFT code, r²SCAN single point with band energies (8 atoms, 128 k-points, bands at 4 k-points): 5 s on 4 vCPUs (Intel Xeon 6975P-C).", "Our DFT code, r²SCAN DFPT Γ-point phonons, permittivity and Born charges with their ground state (8 atoms, 5×5×5 k-mesh, further k-points of its own for the field's response): 18 s on 16 vCPUs (AMD EPYC).", "pydefect, finite-size charge corrections, 10 runs: 2 to 3 s each on 4 vCPUs (AMD EPYC), summing to 22 s.", "Its runs, timed or not, include those on the perfect crystal, and the semilocal search for the defect's structures."]}}